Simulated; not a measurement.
{"material": "amorphous Al₇₆Zr₁₉Ti₅ oxide", "nominal_atomic_percent": {"Al": 29.01, "O": 61.83, "Ti": 1.91, "Zr": 7.25}, "how_its_cells_were_made": "The learned potential PET-MAD-S 1.6 cooled 6 melts of about 99 atoms (starting temperature 3000 to 3200 K) at 66 to 70 K/ps, with its pressure corrected to DFT's, to 45% of their starting temperature, and then to 300 K in a few ps. VASP, in r²SCAN+rVV10 without spin, then relaxed each glass's atoms and volume at 0 K. Springs kept the hot anions from pairing. So fast a quench leaves more disorder than a real glass has, and the composition may really crystallise or unmix.", "cells": 6, "density": {"method": "The volume that VASP's r²SCAN+rVV10 gave after the learned potential's quench.", "known_error": "It was 4% from the measured density (root mean square) in 45 oxide glasses and dense films.", "g_per_cm3": 3.76}, "thermal_conductivity": {"method": "Calculated by the harmonic theory of Allen and Feldman, in r²SCAN+rVV10 without spin, by our plane-wave PAW DFT code. That relaxed each cell's atoms again at its volume, to 0.003 eV/Å, and found its force constants by perturbation theory, at 500 eV and Γ. They were interpolated to 4×4×4 wavevectors, with the long-ranged forces of the Born charges. A mode's diffusivity sums its couplings to the others by the heat flux, and we gave that sum's delta function a Gaussian's standard deviation of 1.4 to 1.5 meV, which is four spacings of the lower half of the modes. The modes have Bose–Einstein statistics, and the structure is frozen at every temperature. Anharmonicity, the long free paths of sound waves, any electrons' heat and a film's interfaces are left out.", "known_error": "It usually reads low, and it failed its check on films. For about 55 bulk oxide glasses at room temperature, it gave a median 0.8 of the measured value, and 0.65 to 1.1 for eight in ten. About a quarter of those were measured as diffusivities, which we multiplied by our own heat capacities. For 19 oxide and nitride films the median was 0.8 too, but that range was 0.5 to 1.6, and it predicted the changes between one laboratory's films no better than assuming none. In–Zn and In–Ga–Zn oxides read 0.45 to 0.75, and no oxide of Hf or Zr could be checked. Other temperatures are nearly unchecked, and the cold values can be much lower still, as Si₃N₄'s was at 100 K.", "numerical_tests": "In tests on three to fourteen oxide cells each, other k-points, a higher cutoff or HSE06 moved the value at 300 K by under 2%. Twice the atoms moved Al₂O₃'s by 2%, and SiO₂'s by −1 ± 8%. VASP's force constants, with our own sum, agreed within 3% in two cells.", "cautions": ["Some of these results are doubtful; see the notes after them."], "at_300_k_w_per_m_k": 1.29, "its_standard_error_over_the_cells": 0.03, "by_cell_at_300_k_w_per_m_k": {"1": 1.27, "2": 1.21, "3": 1.34, "4": 1.41, "5": 1.28, "6": 1.26}, "thermal_diffusivity_at_300_k_mm2_per_s": 0.519, "by_temperature_w_per_m_k": {"100 K": 0.507, "150 K": 0.79, "200 K": 1.01, "250 K": 1.17, "300 K": 1.29, "400 K": 1.45, "500 K": 1.54, "600 K": 1.59}, "notes_on_the_results": {"cautions": ["In cells 2, 3, 4 and 5, halving or doubling the Gaussian changes the value at 100 K by 10 to 12%."]}}, "minimum_thermal_conductivity": {"method": "Cahill and Pohl's formula, for comparison, with the speeds of sound from Voigt's averages of VASP's r²SCAN+rVV10 elastic constants. For those a learned potential proposed how the ions follow a strain.", "known_error": "For about 75 oxides and nitrides, the value at 300 K was a median 1.0 times the measured one, and 0.7 to 1.6 for eight in ten. Such cells' Young's moduli average about a fifth under the measured ones, so the speeds are probably a tenth low.", "longitudinal_and_transverse_speeds_km_per_s": [7.37, 3.96], "at_300_k_w_per_m_k": 1.3, "at_high_temperature_w_per_m_k": 1.7}, "thermodynamics": {"method": "Our harmonic sums over the same r²SCAN+rVV10 modes of our DFT code, at constant volume.", "known_error": "They weren't checked against measurements. They leave out anharmonicity, expansion, the glass transition and the configurational entropy.", "heat_capacity_j_per_g_k": {"100 K": 0.199, "150 K": 0.348, "200 K": 0.477, "250 K": 0.581, "300 K": 0.661, "400 K": 0.771, "500 K": 0.836, "600 K": 0.877}, "vibrational_entropy_at_300_k_j_per_k_and_mole_of_atoms": 14.2, "zero_point_energy_mev_per_atom": 85.7}, "vibrations": {"method": "Our sums over the same harmonic r²SCAN+rVV10 modes and Allen–Feldman diffusivities of our DFT code, with the cells pooled. A participation ratio is 1 where all atoms share a mode's energy equally.", "known_error": "They weren't checked against measurements. In four cells of various glasses, VASP's wavenumbers agreed within about 5 cm⁻¹ (root mean square). So small a cell describes the lowest band poorly, and overstates a localised mode's participation ratio.", "columns": ["per cent of the modes", "their mean diffusivity in mm²/s", "per cent of the conductivity at 300 K", "their mean participation ratio at Γ", "per cent of the infrared intensity at Γ, by the Born charges of every cell"], "by_wavenumber_per_cm": {"0 to 100": [2.8, 1.24, 10.0, 0.25, 0.6], "100 to 200": [11.8, 0.647, 20.9, 0.37, 2.5], "200 to 300": [15.4, 0.565, 22.2, 0.47, 7.5], "300 to 400": [14.9, 0.518, 17.7, 0.49, 12.0], "400 to 500": [13.5, 0.454, 12.2, 0.45, 17.5], "500 to 600": [12.2, 0.384, 7.8, 0.42, 17.9], "600 to 700": [10.1, 0.314, 4.3, 0.35, 17.7], "700 to 800": [9.2, 0.28, 2.8, 0.29, 13.6], "800 to 900": [7.5, 0.275, 1.8, 0.22, 8.4], "900 to 1000": [2.4, 0.216, 0.4, 0.11, 1.9], "1000 to 1100": [0.2, 0.032, 0.0, 0.02, 0.3]}}, "dielectric_response": {"method": "Perturbation theory in r²SCAN+rVV10 by our DFT code, on a shifted 2×2×2 mesh, with the ions' part from the harmonic modes at Γ. One soft mode can dominate that part in a cell, so these are medians over every cell.", "known_error": "These weren't themselves checked against measurements. In 356 oxide cells both constants were a median 2% above those of a method in VASP, whose static constant erred by about 25% against measured oxides. That one was 1.6 to 1.8 times too high for five of nine films with much La or Zr, and only 0.4 to 0.6 of the four highest measured constants, those of Nb₂O₅, SrTa₂O₆, LaLuO₃ and a bismuth borate.", "electronic_dielectric_constant": 3.34, "static_dielectric_constant": 11.7, "mean_born_charges_e": {"Al": 2.88, "O": -2.04, "Ti": 4.24, "Zr": 4.7}}, "run_times": ["r²SCAN+rVV10 relaxation, perturbation theory with a field and Allen–Feldman sums in our DFT code, 6 runs (97 to 102 atoms): 336 to 392 s each on 16 vCPUs (AMD EPYC)."]}